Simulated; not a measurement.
{"formula": "Ba2Ca2Sb2O", "space_group": "I4/mmm", "property": "Bader charges", "method": {"name": "r²SCAN+rVV10, with Bader's analysis of the density", "program": "our DFT code", "known_error": "In our tests on over 100 crystals, our DFT code's and VASP's mean charges of an element differed by 0.01 e in the median, and by about 0.3 e at most, in perchlorates, where our DFT code's match a calculation with all the electrons."}, "notes": ["A Bader charge is not an oxidation state: in a salt it's usually smaller, and in an alloy it also counts how the atoms share the space.", "Our own script averages the atoms' charges, and gives any maximum of the density on a bond between two like atoms of a non-metal or metalloid to those atoms.", "The values leave out spin–orbit coupling.", "The remaining notes are on the crystal's structure and ground state.", "Without spin–orbit coupling, a narrow gap in r²SCAN+rVV10 of a compound of Sb, Te, Hg or Tl can be too wide as well as too narrow.", "With spin–orbit coupling a gap in r²SCAN+rVV10 is usually too narrow, so it needn't be nearer the real one than the gap without."], "values": {"mean_charges_e": {"Ba": 1.3, "Ca": 1.43, "Sb": -1.96, "O": -1.54}, "mean_basin_volumes_Å3": {"Ba": 29.8, "Ca": 14.0, "Sb": 52.5, "O": 17.4}}, "structure": {"cell": {"a": 4.881, "c": 17.634}, "sites": [["Ba", "4e", 0, 0, 0.1651], ["Ca", "4c", 0, 0.5, 0], ["Sb", "4e", 0, 0, 0.3732], ["O", "2a", 0, 0, 0]], "relaxed_in": "r²SCAN+rVV10", "starting_structure": "a calculated one, made by putting other elements into a structure from the Materials Project or the Crystallography Open Database and relaxing it with the learned potential PET-OMat"}, "ground_state": {"method": "r²SCAN+rVV10", "program": "our DFT code", "energy_above_hull_meV_per_atom": 0, "magnetic_order": "none"}, "run_times": {"this_property": ["Our DFT code, r²SCAN+rVV10 single point with Bader charges (7 atoms, 243 k-points): 15 s on 4 vCPUs (AMD EPYC)."]}}